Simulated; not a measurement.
{"formula": "BaNi2SbAs", "space_group": "I4mm", "property": "orbital make-up of the electronic states", "method": {"name": "r²SCAN, with Löwdin's projections of the states", "program": "our DFT code", "known_error": "In our tests on 61 crystals, our DFT code and VASP agreed within 0.05 eV on a centre and 1 point on a share nine times in ten, but another choice of orbitals often changes a share by 10 to 60% of itself, and typically moves a centre by 0.1 eV, or by 0.3 for an early metal's d and 0.7 for a metal's p."}, "notes": ["Our DFT code projects the states on free atoms' orbitals, made orthogonal by Löwdin's method, and our own script averages over energy, so counts and shares are approximate.", "A shell's centre is the mean energy of the middle 80% of its filled states, over all its element's atoms, and its marks are the means around their 10% and 90% points. Its count includes its share of the bonds, so a formally empty shell has one too.", "Energies are from the Fermi level, and states are counted down to −12 eV, or −17 for Ba 5p, Sb 5s, Sb 5p, As 4s and As 4p. A shell may have gaps between its marks, so its centre is a mean and needn't be a level. Weight in a distant band can pull a mark far out, and the centre too.", "Densities of states are of both spins, and are converged to about 5%, except beside narrow peaks and in dips. Those at the Fermi level are averaged over about 0.1 eV, so beside a steep edge they take in its tail.", "The rest of the states lies in shells that aren't named, such as most elements' outer s, or in no orbital, as between the atoms. Most metals' empty p shells aren't projected on, so their neighbours' counts and shares take in part of that weight.", "The empty d shell of Ba is projected on for the shares, and not for the counts.", "The d shell of Ba is wide enough to take in part of the neighbours' states, so its weight at the Fermi level can be too high.", "These states are calculated without spin–orbit coupling, which would split Ba 5p and Sb 5p."], "values": {"filled_shells": {"Ba 5p": {"electrons_per_atom": 6.0, "centre_eV": -13.89, "lower_mark_eV": -14.2, "upper_mark_eV": -13.2}, "Ni 3d": {"electrons_per_atom": 8.9, "centre_eV": -1.98, "lower_mark_eV": -3.5, "upper_mark_eV": -0.7}, "Sb 5s": {"electrons_per_atom": 1.7, "centre_eV": -9.91, "lower_mark_eV": -10.5, "upper_mark_eV": -6.4}, "Sb 5p": {"electrons_per_atom": 4.0, "centre_eV": -3.29, "lower_mark_eV": -5.2, "upper_mark_eV": -0.7}, "As 4s": {"electrons_per_atom": 1.7, "centre_eV": -11.49, "lower_mark_eV": -12.4, "upper_mark_eV": -7.6}, "As 4p": {"electrons_per_atom": 4.1, "centre_eV": -3.67, "lower_mark_eV": -5.3, "upper_mark_eV": -0.9}}, "states_at_the_fermi_level_per_eV_per_atom": 0.68, "mean_states_per_eV_per_atom_in_ranges_from_the_fermi_level": {"−1.5 to 0 eV": 0.85, "−0.3 to 0 eV": 0.74, "0 to 0.3 eV": 0.64, "0 to 1.5 eV": 0.47}, "shares_at_the_fermi_level_percent": {"Ni 3d": 46, "Sb 5p": 16, "As 4p": 16, "Ba 5d": 15, "Sb 5s": 1, "As 4s": 1, "the rest": 6}, "states_at_the_fermi_level_per_eV_per_atom_of_its_element": {"Ba 5d": 0.53, "Ni 3d": 0.78, "Sb 5s": 0.035, "Sb 5p": 0.54, "As 4s": 0.024, "As 4p": 0.54}}, "structure": {"cell": {"a": 4.244, "c": 12.165}, "sites": [["Ba", "2a", 0, 0, 0], ["Ni", "4b", 0, 0.5, 0.2313], ["Sb", "2a", 0, 0, 0.3401], ["As", "2a", 0, 0, 0.6495]], "relaxed_in": "r²SCAN", "starting_structure": "a calculated one from the Open Quantum Materials Database"}, "ground_state": {"method": "r²SCAN", "program": "our DFT code", "energy_above_hull_meV_per_atom": 61, "magnetic_order": "none"}, "notes_on_the_results": {"notes": ["Within 1.5 eV of the Fermi level the density of states, per eV and atom and averaged over about 0.1 eV, is highest (1.86) at the lower end of that range. Within 1.5 eV of the Fermi level it is lowest (0.28) at the upper end of that range."]}, "run_times": {"this_property": ["Our DFT code, r²SCAN single point with density of states, 2 runs (5 atoms, 9×9×9 k-mesh, 16×16×16 k-mesh for the density of states): 75 to 76 s each on 4 vCPUs (AMD EPYC).", "Of these, the runs added for the analysis of the shells (methods run: r²SCAN) used 5.0 vCPU-minutes.", "Of these, the runs added for the analysis of the Fermi level (methods run: r²SCAN) used 5.1 vCPU-minutes.", "A calculation may also rest on runs that weren't added for it."]}}